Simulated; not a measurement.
{"fragment": "HCO", "formula": "CHO", "covered_by": "(Cp)*, 2 in the cell, or 1.3 a nm²", "abbreviations": {"Cp": "cyclopentadienyl, C5H5"}, "face": "Rh(111)", "about": "Part of a network of reactions for the thermal atomic layer deposition of Rh on itself. The slab was cut from the crystal at rev-vdW-DF2's lattice (a = 3.811 Å), and is 6.6 Å thick, with its lowest 50% of atoms held. In rev-vdW-DF2's tests of this slab with Cl, CO and an adatom, a finer k-mesh than the energies' moved an energy of adsorption by up to 0.01 eV (0.6%), a wider cell (where the site was the same) by 0.04 eV (2.1%), and more held layers by 0.06 eV (3.0%), where the percentages are of those energies' mean size. The clean slab has no moment in rev-vdW-DF2, but r²SCAN+rVV10 has a magnetic state that is 3 meV an atom lower, which isn't used.", "method": "Plane-wave PAW DFT in our DFT code. rev-vdW-DF2 made the structures and vibrations, from starts that learned potentials proposed, and r²SCAN+rVV10, optB88-vdW and RPBE are single points on those structures. optB88-vdW is close kin to rev-vdW-DF2, so their agreement shows little. RPBE has no dispersion, so it binds large fragments too weakly, to the slab and to each other. A star marks what is adsorbed. Energies are electronic, with no zero-point energy unless they say so. PET-MAD ran with D3 dispersion. The slab is Rh100, with its lowest 50 atoms held, in a cell of 1.57 nm² by 22.5 Å, with a dipole correction. Its k-mesh is 2×2 shifted for structures and 3×3 for energies, which are extrapolated from a Gaussian smearing of 0.2 eV. Each energy had a search for lower electronic states. rev-vdW-DF2's also tested for a magnet, and the other methods have spin only where it found one. In a bond or a structure the slab's atoms are marked (s) and the layer's (l), and z is from the slab's highest atom under the layer alone. Atoms count as bonded within 1.22 times the sum of their covalent radii plus 0.1 Å, and hollows of different stacking aren't told apart. Wavenumbers are with the slab held still, so by the reduced mass the stretch of a bond to one of its atoms is too low, by up to about half where that atom is much the lighter. The layer is held still too, so the stretch of a heavy atom's bond to one of its light atoms can be several times too low. The layer's copies are spectators, and whatever the equation names is added to them. Every structure has that same count, which stay whole on the slab but are arranged anew, and its energy is taken against the layer alone, as its own search arranged it, which needn't be the lowest way. What is added can squeeze the spectators into the rest of a small cell, which can cost more than on a wide face at this coverage. Only a metal atom that is added, bare or in a complex, may bond to spectators, and not if one of its ligands is their like. Any other bond to one counts as another species, and so as another step. Whether such a layer would form, or last at a process's temperature, isn't tested here.", "the_layer_alone_in_rev-vdW-DF2": {"copies_by_their_bonds": {"C to 1 Rh (×5)": 2}}, "known_errors": ["Against 9 binding energies of H, O and small molecules on Ru, Rh and Ir, derived from measurements, the mean absolute error was 0.33 eV (29% of the mean size) in rev-vdW-DF2, 0.49 (43%) in r²SCAN+rVV10, 0.33 (29%) in optB88-vdW and 0.29 (25%) in RPBE. In rev-vdW-DF2, all of them were too strong. RPBE's error is mostly that of NH₃ and two alkanes, which it binds too weakly or not at all. In rev-vdW-DF2, 7 differences between them of over 0.2 eV (0.61 on average) were 25% off, and 100% had the right sign. So rev-vdW-DF2 missed our pass mark (0.2 eV and 25%, with differences under 50% off and 85% right in sign). Trends between faces are barely tested. No measured case had a halogen, a precursor or a large ligand, or was on Mo or a compound.", "That check is of clean faces. Among spectators only two values were checked, water's binding among O on Ru and CO's barrier to burning among O on Rh (with 0.44 of a layer, against the measured 0.5), and the mean absolute error was 0.18 eV (20% of the mean size) in rev-vdW-DF2, 0.33 (37%) in r²SCAN+rVV10, 0.18 (21%) in optB88-vdW and 0.27 (30%) in RPBE. These are too few for a pass.", "A lower arrangement may exist. A fragment that is no step's reactant has seldom had such a start.", "Of 161 random states and tops on covered faces, a search twice as long from another seed found one lower by over 0.1 eV for 29 (18%), by 1.12 eV at most, and only a higher one for 25. It found one for 1 of the 2 that had none.", "In 14 random cases with no spin in the narrower cells, VASP's r²SCAN+rVV10 gave the saddles' heights over their two ends within 0.008 eV of this program's on average (1.0% of their mean size), and 0.04 eV at worst."], "search": "The learned potential PET-MAD relaxed 73 starts, and then 32 changes to the lowest. Some were set aside, as it broke up (11 starts); it bonded to a spectator (2 starts); a spectator broke up (1 start). Another learned potential relaxed the lowest again. DFT relaxed 4 of the proposed structures.", "reaction": "CH4(g) + H2O(g) → HCO* + 2.5 H2(g)", "its_energy_eV": {"covered": {"rev-vdW-DF2": 1.13, "r²SCAN+rVV10": 1.2, "optB88-vdW": 1.09, "RPBE": 1.93, "range": "0.84 eV, 63% of their mean size (0.11 eV without RPBE)", "signs": "agree"}}, "in_rev-vdW-DF2": {"bonded": "C to 2 Rh; O to 1 Rh", "bonds_to_the_slab_Å": {"C1–Rh(s)": [2.07, 2.08], "O3–Rh(s)": [2.1]}, "own_bonds_Å": {"C1–H2": 1.11, "C1–O3": 1.3}, "bader_charge_e": -0.45, "bader_charges_e": {"C1": 0.49, "H2": 0.06, "O3": -1.01}, "work_function_eV": {"the_layer_alone": 4.38, "with_it": 4.4}, "wavenumbers_cm-1": "199 215 286 343 504 647 1153 1205 2853", "to_the_nearest_spectators_Å": ["O3–H(l) 2.34", "O3–H(l) 2.76"], "structure_Å": "C1 0.00 0.00 1.46; H2 -0.01 -0.74 2.29; O3 0.01 1.25 1.83; Rh(s) -1.35 -0.38 -0.07; Rh(s) 1.34 -0.39 -0.08; Rh(s) 0.01 2.00 -0.13; H(l) -1.36 3.04 2.42; H(l) 1.91 3.19 2.35"}, "notes": ["So that value says nothing of the layer's effect, and isn't given."], "run_times": ["a search for a fragment's layers with the learned potential PET-MAD (160 atoms): 1,438 s on 16 vCPUs (AMD EPYC).", "anneals by molecular dynamics, and relaxations with a learned potential, and not DFT (120 atoms): 133 s on one shared H100.", "relaxations with a learned potential, and not DFT, 2 runs (120 to 123 atoms): 1 to 3 s each on one shared H100.", "rev-vdW-DF2 relaxation of a slab in our DFT code, 8 runs (120 to 123 atoms): 124 to 1,213 s each on 16 vCPUs (AMD EPYC, Intel Xeon).", "rev-vdW-DF2 single point on a slab in our DFT code, with a search for lower electronic states, 4 runs (120 to 123 atoms): 63 to 3,073 s each on 16 vCPUs (AMD EPYC, Intel Xeon).", "a search for a fragment's poses with the learned potential PET-MAD (103 atoms): 408 s on 16 vCPUs (Intel Xeon).", "a search for a fragment's poses among spectators with the learned potential PET-MAD (123 atoms): 488 s on 16 vCPUs (Intel Xeon).", "r²SCAN+rVV10 single point on a slab in our DFT code, with a search for lower electronic states, 2 runs (120 to 123 atoms): 695 to 813 s each on 16 vCPUs (Intel Xeon).", "optB88-vdW single point on a slab in our DFT code, with a search for lower electronic states, 2 runs (120 to 123 atoms): 106 to 145 s each on 16 vCPUs (AMD EPYC).", "RPBE single point on a slab in our DFT code, with a search for lower electronic states, 2 runs (120 to 123 atoms): 152 to 179 s each on 16 vCPUs (Intel Xeon).", "rev-vdW-DF2 force constants of an adsorbate by finite differences in our DFT code (123 atoms): 701 s on 16 vCPUs (AMD EPYC)."]}